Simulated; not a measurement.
{"material": "amorphous La₆₈Zr₃₂ oxide", "family": "amorphous high-κ oxides", "design": {"base": "La", "second": "Zr", "second_percent": 32, "third": null, "third_percent": 0, "fourth": null, "fourth_percent": 0, "nitrogen": 0}, "nominal_atomic_percent": {"La": 25.56, "O": 62.41, "Zr": 12.03}, "method": "One cell of this glass, which learned potentials quenched from the melt and DFT then relaxed. One cell's values scatter about the glass's. Springs kept the hot anions from pairing. So fast a quench leaves more disorder than a real glass has, and the composition may really crystallise or unmix. VASP then calculated the cells in r²SCAN+rVV10 at one k-point, without spin. A cell counts as relaxed if no force is over 0.15 eV/Å. A learned potential proposes how the ions follow a strain or a field, and directions in which it slides are pinned. That can leave one cell's modulus a fifth too high. The moduli are Voigt's averages, an upper bound. Neighbours are counted within 1.32 times the cation's usual distance to its three nearest anions, and their means are over the cations. The mean bond length averages each kind of bond's median. The formation energy is from the elements' crystals and molecules, whose runs had their own cutoff and k-meshes, with no correction. The electrons' responses are plain r²SCAN's. The spectrum is of independent electrons on a finer mesh, with the empty bands raised by HSE06's shift. Tauc's line is fitted where α is 30,000 to 200,000 per cm, and no gap is given where it ends well below the cells' lowest transitions. The index is at 633 nm, from ε∞ in a finite field, with that spectrum's dispersion.", "check_against_measurements": {"summary": "Against measurements on dense films and bulk glasses of oxides and oxynitrides, this method's mean error, and its root-mean-square error in a change, were: density 1% low and 5% (45 cases); Young's modulus 18% low and 21% (29 cases); index 1% high and 3% (34 cases); dielectric constant κ 3% low and 37% (76 cases); Tauc gap 13% low and 23% (31 cases, and 1 with no value). Over amorphous materials of all sorts, they were 1% high and 2% for 50 bond lengths, and 1% high and 13% for 53 coordination numbers. No formation energy or thermal conductivity was compared.", "properties": {"density": {"bar": "met", "least_change_taken_as_resolved": "12%"}, "Young's modulus": {"bar": "missed, with an error in a change of 21% (23% among films), against a bar of 11% and 64% for predicting no change", "least_change_taken_as_resolved": "26%"}, "refractive index": {"bar": "missed, with an error in a change of 4.1% among films, against a bar of 3.5% and 19% for predicting no change", "least_change_taken_as_resolved": "7%"}, "dielectric constant κ": {"bar": "missed, with an error in a change of 37% (45% among films), against a bar of 15% and 90% for predicting no change", "least_change_taken_as_resolved": "57%"}, "Tauc gap": {"bar": "missed, with an error in a change of 23%, against a bar of 9% and 39% for predicting no change", "least_change_taken_as_resolved": "26%"}, "mean bond length": {"bar": "missed, with an error in a change of 2.7% among films, against a bar of 2% and 22% for predicting no change", "least_change_taken_as_resolved": "4%"}, "mean coordination number": {"bar": "missed, with an error in a change of 13% (15% among films), against a bar of 10% and 69% for predicting no change", "least_change_taken_as_resolved": "17%"}}}, "known_limit": "In the comparison with measurements, five of nine films with much La or Zr had a calculated κ of 1.6 to 1.8 times the measured one, though two of LaLuO₃ had a third too little. So a rise in κ that comes from adding either may not be real.", "atoms_in_the_cell": {"La": 26, "O": 63, "Zr": 12}, "density_g_per_cm3": 5.745, "youngs_modulus_gpa": 72.66, "mean_coordination": 6.368, "mean_bond_length_angstrom": 2.354, "formation_energy_ev_per_atom": -3.688, "bulk_modulus_gpa": 84.9, "shear_modulus_gpa": 26.765, "failures": [], "structure_from_the_learned_potential": {"cubic_cell_side_angstrom": 11.839, "positions_angstrom": {"La": [[3.522, 7.564, 10.771], [3.87, 7.579, 6.576], [0.009, 6.649, 11.547], [10.559, 10.881, 10.876], [6.616, 4.889, 8.958], [9.603, 8.024, 9.064], [4.686, 1.101, 2.798], [1.097, 6.374, 7.832], [9.93, 4.526, 7.67], [5.382, 8.372, 3.112], [10.915, 2.871, 0.008], [10.551, 10.499, 6.666], [9.886, 3.981, 3.968], [0.477, 2.025, 8.264], [1.996, 10.375, 8.835], [1.819, 3.91, 5.175], [1.583, 9.564, 1.349], [1.895, 0.944, 11.695], [4.904, 11.015, 11.485], [10.989, 0.387, 3.145], [7.658, 7.277, 5.943], [7.808, 1.835, 1.411], [7.579, 2.009, 6.027], [4.275, 1.709, 8.54], [9.585, 8.763, 2.086], [6.938, 10.58, 8.369]], "O": [[11.366, 9.596, 8.933], [3.246, 5.219, 6.654], [2.391, 2.037, 6.743], [5.705, 8.927, 0.815], [11.798, 8.432, 3.185], [5.539, 8.85, 5.751], [3.289, 11.696, 1.343], [8.03, 4.093, 2.547], [2.704, 8.068, 8.534], [7.782, 8.93, 3.797], [11.118, 6.285, 9.216], [5.602, 10.718, 3.649], [2.786, 9.889, 6.08], [4.772, 3.704, 10.376], [3.71, 0.426, 4.827], [1.854, 7.479, 0.541], [6.392, 5.998, 1.74], [0.109, 11.611, 1.01], [10.427, 2.862, 9.501], [6.655, 0.831, 9.487], [5.534, 3.338, 1.709], [3.722, 5.419, 0.288], [5.787, 6.208, 7.159], [5.577, 9.196, 9.89], [1.603, 7.068, 5.35], [9.675, 2.863, 5.92], [5.465, 6.268, 4.408], [4.619, 11.321, 7.633], [9.214, 1.179, 11.355], [7.13, 1.301, 3.672], [3.416, 0.244, 10.083], [8.912, 11.137, 2.288], [2.278, 2.68, 9.545], [9.397, 11.617, 4.957], [10.372, 4.997, 0.517], [1.912, 5.779, 10.023], [7.615, 4.309, 11.58], [6.056, 0.529, 1.035], [2.679, 9.721, 11.079], [0.886, 1.799, 4.371], [9.787, 6.031, 5.621], [0.741, 11.745, 7.194], [8.52, 7.41, 0.322], [7.071, 4.234, 5.099], [11.409, 8.454, 5.9], [1.417, 3.309, 0.258], [0.124, 5.043, 4.018], [5.946, 6.47, 10.705], [8.055, 3.175, 8.269], [0.588, 10.884, 4.548], [2.954, 8.953, 3.319], [11.113, 8.848, 0.196], [8.338, 6.238, 8.17], [0.442, 0.332, 10.03], [8.536, 9.048, 7.247], [10.168, 2.328, 2.186], [9.192, 0.114, 8.402], [9.654, 6.492, 2.857], [6.788, 11.489, 5.99], [8.247, 9.515, 10.34], [0.422, 4.275, 7.09], [5.602, 3.206, 7.269], [4.447, 3.689, 4.279]], "Zr": [[2.71, 4.176, 10.832], [8.565, 1.623, 9.472], [6.835, 8.242, 11.198], [4.832, 10.791, 5.692], [1.824, 0.463, 5.527], [7.682, 11.061, 3.968], [6.13, 4.593, 3.293], [8.558, 5.562, 1.175], [11.273, 6.867, 4.499], [1.489, 9.038, 4.698], [5.579, 4.728, 0.212], [5.072, 4.613, 6.005]]}}, "structure_relaxed_by_dft": {"cubic_cell_side_angstrom": 11.821, "positions_angstrom": {"La": [[3.518, 7.577, 10.763], [3.86, 7.556, 6.537], [0.058, 6.637, 11.615], [10.551, 10.874, 10.839], [6.589, 4.87, 8.982], [9.56, 7.962, 9.224], [4.706, 1.102, 2.807], [1.093, 6.345, 7.865], [9.911, 4.53, 7.685], [5.387, 8.332, 3.114], [10.91, 2.873, 11.815], [10.418, 10.458, 6.759], [9.912, 3.943, 3.993], [0.456, 1.995, 8.179], [2.056, 10.363, 8.769], [1.817, 3.944, 5.14], [1.635, 9.602, 1.391], [1.884, 0.935, 11.61], [4.931, 11.039, 11.463], [10.983, 0.377, 3.13], [7.645, 7.271, 5.996], [7.822, 1.845, 1.433], [7.578, 1.994, 6.042], [4.24, 1.726, 8.5], [9.579, 8.774, 2.041], [6.895, 10.547, 8.381]], "O": [[11.295, 9.5, 8.868], [3.235, 5.198, 6.643], [2.391, 2.019, 6.719], [5.599, 8.895, 0.805], [0.004, 8.391, 3.038], [5.557, 8.843, 5.799], [3.296, 11.725, 1.309], [8.043, 4.105, 2.583], [2.712, 8.058, 8.511], [7.795, 8.922, 3.814], [11.094, 6.243, 9.243], [5.602, 10.697, 3.663], [2.778, 9.876, 6.044], [4.744, 3.7, 10.36], [3.75, 0.476, 4.846], [1.895, 7.511, 0.584], [6.378, 5.982, 1.76], [0.084, 11.609, 0.951], [10.427, 2.818, 9.482], [6.619, 0.828, 9.481], [5.537, 3.315, 1.744], [3.693, 5.378, 0.333], [5.763, 6.188, 7.18], [5.534, 9.154, 9.863], [1.512, 7.063, 5.394], [9.678, 2.848, 5.96], [5.471, 6.259, 4.433], [4.57, 11.291, 7.637], [9.201, 1.168, 11.353], [7.129, 1.297, 3.691], [3.447, 0.27, 10.071], [8.897, 11.104, 2.285], [2.223, 2.663, 9.536], [9.414, 11.603, 4.944], [10.347, 4.981, 0.51], [1.917, 5.789, 10.041], [7.593, 4.26, 11.584], [6.081, 0.524, 1.051], [2.633, 9.745, 11.028], [0.797, 1.854, 4.41], [9.802, 6.072, 5.634], [0.682, 11.685, 7.025], [8.484, 7.386, 0.293], [7.066, 4.217, 5.13], [11.348, 8.64, 5.633], [1.407, 3.301, 0.27], [0.118, 5.063, 3.972], [5.906, 6.448, 10.719], [8.04, 3.179, 8.291], [0.935, 10.927, 4.09], [3.02, 8.803, 3.35], [11.051, 8.807, 0.103], [8.319, 6.221, 8.214], [0.477, 0.259, 9.913], [8.511, 9.003, 7.345], [10.17, 2.32, 2.191], [9.163, 0.117, 8.413], [9.645, 6.515, 2.829], [6.785, 11.47, 6.014], [8.176, 9.56, 10.396], [0.424, 4.264, 7.075], [5.609, 3.182, 7.272], [4.416, 3.697, 4.289]], "Zr": [[2.701, 4.161, 10.824], [8.524, 1.619, 9.488], [6.779, 8.237, 11.199], [4.826, 10.778, 5.69], [1.822, 0.483, 5.444], [7.691, 11.032, 3.974], [6.13, 4.586, 3.32], [8.543, 5.552, 1.186], [11.227, 6.89, 4.417], [1.49, 9.033, 4.658], [5.551, 4.701, 0.246], [5.068, 4.596, 6.019]]}}, "run_times": ["melt and quench on the learned potential PET-MAD-S 1.6 (with VASP's single points, to correct its pressure), 6 runs (96 to 101 atoms): 7,356 to 13,930 s each on 4 vCPUs (AMD EPYC).", "r²SCAN+rVV10 relaxation in VASP, 6 runs (96 to 101 atoms): 693 to 10,953 s each on 16 vCPUs (AMD EPYC, Intel Xeon).", "r²SCAN response to a field in VASP, 4 runs (96 to 101 atoms): 2,155 to 4,112 s each on 16 vCPUs (AMD EPYC, Intel Xeon).", "r²SCAN+rVV10 force constants in VASP, 4 runs (96 to 101 atoms): 1,029 to 2,439 s each on 16 vCPUs (AMD EPYC).", "r²SCAN+rVV10 elastic constants in VASP, 6 runs (96 to 101 atoms): 1,828 to 4,863 s each on 16 vCPUs (AMD EPYC, Intel Xeon).", "HSE06 levels in VASP, 4 runs (96 to 101 atoms): 378 to 626 s each on 16 vCPUs (AMD EPYC, Intel Xeon).", "r²SCAN optical spectrum in VASP, 4 runs (96 to 101 atoms): 1,249 to 2,004 s each on 16 vCPUs (AMD EPYC, Intel Xeon).", "r²SCAN response to a field in VASP (again, by damped steps, as the Born charges had missed their sum rule) (101 atoms): 2,587 s on 16 vCPUs (Intel Xeon)."]}